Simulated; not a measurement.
{"formula": "Li2CaGeCl6", "space_group": "C2/c", "property": "effective masses", "method": {"name": "r²SCAN+rVV10 without spin–orbit coupling or phonons, as the bare bands' conductivity masses, averaged over each edge's carriers at 300 K", "program": "The DFT code and BoltzTraP2 26.3.1", "known_error": "We have no test on bands as narrow as its holes', whose masses depend strongly on the functional, and whose real carriers often hop as small polarons, while in our tests the electrons' masses of 12 semiconductors were 8% off HSE06's."}, "notes": ["A carrier's mass is the harmonic mean over directions.", "The distance to the next band is the least at one k-point, among the states within 0.1 eV of the edge.", "Coordinates of k are in the reciprocal axes of the conventional cell.", "The remaining notes are on the crystal's structure and ground state.", "The gap of a halide in r²SCAN+rVV10 is typically 25 to 35% too narrow, by our tests."], "structure": {"cell": {"a": 12.099, "b": 11.809, "c": 6.889, "beta": 99.57}, "sites": [["Li", "8f", 0.1756, 0.087, 0.3203], ["Ca", "4e", 0, 0.4055, 0.25], ["Ge", "4e", 0, 0.7793, 0.25], ["Cl", "8f", 0.1208, 0.24, 0.1132], ["Cl", "8f", 0.1256, 0.4246, 0.6142], ["Cl", "8f", 0.1236, 0.0813, 0.6395]], "relaxed_in": "r²SCAN+rVV10", "starting_structure": "a calculated one from the Alexandria database"}, "values": {"electron_mass_mₑ": 2.4, "electron_masses_by_direction_mₑ": {"along [10−1]": 1.0, "along b": 7.7, "at 26° from the normal to the ab plane": 8.3}, "electron_density_of_states_mass_mₑ": 7.8, "effective_density_of_conduction_states_at_300_K_per_cm3": 5.4e+20, "conduction_bottom_at": "near k = (0.8, 0.03, −0.19)", "distance_to_the_next_conduction_band_eV": 0.0, "hole_mass_mₑ": 4.0, "hole_masses_by_direction_mₑ": {"at 13° from [10−1]": 2.1, "along b": 6.0, "at 18° from [101]": 9.2}, "hole_density_of_states_mass_mₑ": 6.4, "effective_density_of_valence_states_at_300_K_per_cm3": 4e+20, "valence_top_at": "near k = (0.8, 0.03, −0.19)", "distance_to_the_next_valence_band_eV": 0.02}, "ground_state": {"method": "r²SCAN+rVV10", "program": "dft", "energy_above_hull_meV_per_atom": 43, "magnetic_order": "none"}, "run_times": {"this_property": ["r²SCAN+rVV10 single point with band energies, 5 runs (20 atoms, 24 k-points): from 10 s (bands at 39 k-points) to 27 s (bands at 320 k-points) on 16 vCPUs, summing to 1.7 min.", "r²SCAN+rVV10 single point with band energies (20 atoms, 24 k-points, bands at 2 k-points): 10 s on 4 vCPUs (AMD EPYC).", "BoltzTraP2, band interpolation and Boltzmann transport (20 atoms, 8 bands, 535 irreducible k-points): 3 s on 4 vCPUs (AMD EPYC).", "Together these used 28 vCPU-minutes."]}}